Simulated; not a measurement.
{"subject": "Diffusion of one V adatom on Ti(0001)", "series": ["Adatoms on Ti(0001), in which the adatom changes", "V adatoms on metals' close-packed faces, in which the substrate's metal changes"], "substrate": "The cell has Ti₆₄ and one adatom, in 11.60 × 11.60 Å at 60°, and is 22.2 Å high. It was cut from the hcp crystal (a = 2.901 Å in PBEsol, and r²SCAN+rVV10's c/a of 1.580), with close-packed rows along x, and its lowest 32 atoms are held. In PBEsol the slab's moments of over 0.3 μB are all parallel. The clean slab was relaxed in each semilocal method, also from one random shake, which found nothing lower by over 0.02 eV. No other reconstruction was tried, whatever the real face does.", "method": {"PBEsol": "Plane-wave PAW in the DFT code, with a cutoff of 420 eV (the middle of a smooth one), 3 × 3 k-points centred on Γ, Gaussian smearing of 0.15 eV extrapolated to zero, and a dipole correction. Spin is collinear, with a free moment. Each site and saddle is converged to 0.03 eV/Å on DFT's own forces, and each saddle's DFT curvature along its path is negative or nearly zero, unless a doubt says otherwise. Forces had an SCF tolerance of 1e-6 eV an atom, which is looser than the default. Each energy had the default, and the program's search for lower electronic states. In a magnetic slab that search keeps the order of the slab's moments.", "r²SCAN+rVV10": "Converged in the same way at its own lattice constant (+0.9%), with a cutoff of 450 eV. PBEsol's points didn't give its barriers, so it had a search of its own, from those paths.", "RPBE": "Converged in the same way at its own lattice constant (+2.3%), with a cutoff of 420 eV. PBEsol's points didn't give its barriers, so it had a search of its own, from those paths.", "search": "The learned potential PET-OMat-S v1.0.0, corrected to this case's 11 PBEsol points, proposed the structures. From 6 unlike places it found 1 site and traced 2 paths between sites, and 4 exchanges with one surface atom, of which DFT followed the lowest if it came within about 0.6 eV of the hops. Every energy here is DFT's, but which sites a saddle joins, and the stability of each point in other directions, rest on that corrected potential. An exchange that DFT didn't follow can still end far below the adatom's lowest site.", "left_out": "The energies have no zero-point or thermal part, and no spin–orbit coupling. The cell is neutral, and the surface has no defects but those named."}, "known_errors": ["Against 87 measured barriers on flat faces, mostly of metals, r²SCAN+rVV10's median error is 26% (0.08 eV), more often too high than too low, which misses our mark of 20%. Between cases that share an adatom or a substrate and differ by over 0.1 eV, it has the right order in 169 of 186 pairs, with a mean error of 47% of the mean difference. The measurements have errors too, and those of different laboratories sometimes differ severalfold. On the 67 that all three have, the median errors are 25% in r²SCAN+rVV10, 26% in PBEsol and 19% in RPBE.", "Against 26 measured adsorption energies of metal atoms, nearly all on metals, r²SCAN+rVV10's median error is 26% (0.53 eV; always guessing the measured median gives 15%), and it binds too strongly in 21. That misses our mark of 10%.", "A harder search from other starts, begun on another potential, was made for 24 random cases of this sort. It changed none of 31 barriers by over 0.03 eV, and 2 more had a value in only one of the searches. Rearranged structures are only met by chance, and it met one over 0.1 eV below the usual search's lowest in 1 of those cases. In one its lowest site was 1.6 eV (20%) higher.", "In 15 random cases on flat metals, two more layers with a finer k-mesh and more vacuum changed barriers by a mean of 0.01 eV (2% of their mean size) and at most 0.03 eV, and adsorption energies by a mean of 0.04 eV (1% or less of their mean size) and at most 0.14 eV. In 1 case the larger cell gave no barrier. In one more the two cells' lowest sites were unlike structures, 2.8 eV apart.", "In 11 random cases on flat metals, a wider cell changed barriers by a mean of 0.01 eV (3% of their mean size) and at most 0.07 eV, and adsorption energies by a mean of 0.04 eV (1% of their mean size) and at most 0.11 eV. In one more the two cells' lowest sites were unlike structures, 1.1 eV apart."], "meanings": "An adsorption energy is from the clean slab and the free atom, and is negative where the atom binds. A barrier for hopping is the highest saddle on the lowest route that was found from the adatom's lowest site to a copy of it, less that site's energy. A structure counts as rearranged, and not as a site, if an atom of the slab has left its place, or if the adatom lies over 2 Å below where it would touch the slab from above (by covalent radii).", "doubts": ["Some of these results are doubtful; see the notes after them."], "energies_eV": {"barrier for hopping, in the easiest direction": {"PBEsol": 0.062, "r²SCAN+rVV10": 0.031, "RPBE": 0.034}, "adsorption energy": {"PBEsol": -4.73, "r²SCAN+rVV10": -3.986, "RPBE": -3.86}}, "agreement_between_methods": ["The barrier for hopping spans 0.031 eV among these 3 methods, or 73% of their mean size.", "The adsorption energy spans 0.870 eV among these 3 methods, or 21% of their mean size.", "They agree on the sign of each energy that more than one of them gives."], "rates_per_second": {"about": "At 25, 100, 250 and 400 °C, for crossing one copy of that saddle from the site that its barrier counts from, by transition-state theory with no tunnelling or recrossing. Every method takes PBEsol's prefactors, which treat the adatom alone, on a held slab, as a quantum harmonic oscillator. The prefactors haven't been checked against measurements, and an error of 0.1 eV in a barrier changes a rate 49-fold at 25 °C and 5.6-fold at 400 °C.", "hopping, in the easiest direction": {"prefactor": "2.1e12, 2.1e12, 2.1e12, 2.1e12 (from vibrations of 2.0, 2.2 and 5.8 THz at the site, and 2.1 and 5.7 THz across the saddle)", "note": "The barrier is under 3 kT from 25 °C in PBEsol, r²SCAN+rVV10 and RPBE. The motion is then no longer by separate hops, and the rate is only a scale.", "PBEsol": "1.9e11, 3.1e11, 5.3e11, 7.2e11", "r²SCAN+rVV10": "6.3e11, 8.0e11, 1.1e12, 1.2e12", "RPBE": "5.6e11, 7.3e11, 9.9e11, 1.2e12", "fastest_over_slowest": "3.3, 2.6, 2, 1.7"}}, "routes_in_PBEsol": {"barrier for hopping, in the easiest direction": "Routes of this height span the whole plane. On the corrected potential one of them has 1 move, of 2.9 Å, and advances by (-1.4, -2.5) Å."}, "sites_and_saddles_in_PBEsol": {"lowest site": {"place": "0.2 Å from an fcc hollow (above no atom of the second layer)", "nearest_neighbours_A": "2 Ti at 2.46, 1 Ti at 2.58", "height_over_the_clean_slab's_outermost_atom_A": 1.74, "most_displaced_atom_of_the_slab": "Ti, by 0.23 Å", "adatom's_Hirshfeld_moment_muB_along_the_top_layer's": -2.33, "change_in_the_work_function_eV": -0.31, "atoms_around_the_adatom_A": "V 0.00 0.00 0.00; Ti -1.43 0.61 -1.91; Ti 1.44 0.61 -1.90; Ti 0.01 -1.85 -1.80; Ti 0.01 2.95 -1.60; Ti -2.78 -1.83 -1.62; Ti 2.79 -1.83 -1.62"}, "saddle of the hop": {"energy_over_the_lowest_site_eV": 0.062, "place": "0.8 Å from a bridge", "nearest_neighbours_A": "1 Ti at 2.26, 1 Ti at 2.70", "height_over_the_clean_slab's_outermost_atom_A": 1.74, "most_displaced_atom_of_the_slab": "Ti, by 0.35 Å", "adatom's_Hirshfeld_moment_muB_along_the_top_layer's": 2.36, "change_in_the_work_function_eV": -0.29, "adatom's_rough_share_of_the_motion_along_the_path": 0.87, "atoms_around_the_adatom_A": "V 0.00 0.00 0.00; Ti 0.06 0.85 -2.09; Ti -1.31 -1.60 -1.73; Ti 1.42 -1.59 -1.71; Ti -2.73 0.85 -1.60; Ti 2.87 0.86 -1.61; Ti -1.42 3.33 -1.67; Ti 1.54 3.35 -1.67; Ti 0.06 -0.93 -4.05"}}, "in_the_other_searches": {"r²SCAN+rVV10": {"lowest site": {"place": "the site atop an atom", "nearest_neighbours_A": "1 Ti at 2.25", "size_of_the_adatom's_moment_muB": 2.8}, "saddle of the easiest hop": {"place": "a bridge", "nearest_neighbours_A": "1 Ti at 2.49, 1 Ti at 2.50", "size_of_the_adatom's_moment_muB": 2.86}}, "RPBE": {"lowest site": {"place": "a bridge", "nearest_neighbours_A": "1 Ti at 2.50, 1 Ti at 2.51", "size_of_the_adatom's_moment_muB": 2.58}, "saddle of the easiest hop": {"place": "0.3 Å from an hcp hollow (above an atom of the second layer)", "nearest_neighbours_A": "1 Ti at 2.49, 1 Ti at 2.67, 1 Ti at 2.68", "size_of_the_adatom's_moment_muB": 2.66}}}, "clean_surface": {"work_function_eV": {"PBEsol": 4.47, "r²SCAN+rVV10": 4.04, "RPBE": 4.0}, "top_layer's_d_band_centre_from_the_Fermi_level_eV": {"PBEsol": {"Ti": 1.05}}, "largest_Hirshfeld_moment_of_an_atom_muB": {"PBEsol": 0.77, "r²SCAN+rVV10": 1.68, "RPBE": 1.19}}, "free_atom": {"moment_muB": {"PBEsol": 5.0, "r²SCAN+rVV10": 5.0, "RPBE": 5.0}, "has_fractional_occupations_in": ["PBEsol"], "note": "Each is that method's lowest state, while the real atom has 3 unpaired electrons (by ASE's table)."}, "notes_on_the_results": {"doubts": ["For the lowest site, saddle of the hop and clean slab, the program warned in PBEsol that it couldn't confirm the electronic state as the lowest."]}, "run_times": ["r²SCAN+rVV10 relaxation of a bulk metal in the DFT code (2 atoms): 12 s on 8 vCPUs (AMD EPYC).", "r²SCAN+rVV10 relaxation of a clean slab (64 atoms): 1,138 s on 16 vCPUs (AMD EPYC).", "PBEsol relaxation of a bulk metal in the DFT code (2 atoms): 9 s on 8 vCPUs (AMD EPYC).", "PBEsol relaxation of a clean slab, 2 runs (64 atoms): 132 to 874 s each on 16 vCPUs (AMD EPYC).", "search for sites and paths on the learned potential PET-OMat-S v1.0.0 (65 atoms): 54 s on 8 vCPUs (Intel Xeon).", "PBEsol single points that steer the search in the DFT code, 4 runs (65 atoms): 23 to 27 s each on one H100.", "search for sites and paths on the learned potential PET-OMat-S v1.0.0, corrected to the DFT points so far, 9 runs (65 atoms): 69 to 318 s each on 8 vCPUs (AMD EPYC, Intel Xeon).", "PBEsol points that settle a minimum, and its search for lower states, in the DFT code, 3 runs (65 atoms): 109 to 204 s each on one H100.", "PBEsol points that settle a saddle, and its search for lower states, in the DFT code (65 atoms): 77 s on one H100.", "PBEsol single point of a clean slab, with the search for lower states, in the DFT code (64 atoms): 888 s on 16 vCPUs (AMD EPYC).", "PBEsol states of a free atom in the DFT code (1 atoms): 22 s on 8 vCPUs (AMD EPYC).", "PBEsol single points for the adatom's vibrations in the DFT code, 2 runs (65 atoms): 28 to 34 s each on one H100.", "r²SCAN+rVV10 single point of a clean slab, with the search for lower states, in the DFT code (64 atoms): 332 s on 16 vCPUs (AMD EPYC).", "r²SCAN+rVV10 states of a free atom in the DFT code (1 atoms): 68 s on 8 vCPUs (AMD EPYC).", "r²SCAN+rVV10 points that settle a minimum, and its search for lower states, in the DFT code, 2 runs (65 atoms): 50 to 126 s each on one H100.", "r²SCAN+rVV10 points that settle a saddle, and its search for lower states, in the DFT code, 2 runs (65 atoms): 50 to 53 s each on one H100.", "RPBE relaxation of a bulk metal in the DFT code (2 atoms): 9 s on 8 vCPUs (AMD EPYC).", "RPBE relaxation of a clean slab, 2 runs (64 atoms): 93 to 278 s each on 16 vCPUs (AMD EPYC).", "RPBE single point of a clean slab, with the search for lower states, in the DFT code (64 atoms): 273 s on 16 vCPUs (AMD EPYC).", "RPBE states of a free atom in the DFT code (1 atoms): 31 s on 8 vCPUs (AMD EPYC).", "RPBE points that settle a minimum, and its search for lower states, in the DFT code, 3 runs (65 atoms): 89 to 102 s each on one H100.", "RPBE points that settle a saddle, and its search for lower states, in the DFT code, 2 runs (65 atoms): 50 to 97 s each on one H100.", "RPBE single points that steer the search in the DFT code (65 atoms): 22 s on one H100."]}